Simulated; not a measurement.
{"formula": "POF", "space_group": "P2_1", "property": "large polarons", "method": {"name": "r²SCAN+rVV10, by Fröhlich's model and Feynman's solution of it, from the band masses, the Born charges and the vibrations at Γ, with the response to a field in r²SCAN", "program": "dft", "known_error": "In our tests on six simple semiconductors and halides, the electrons' coupling lay within 20% of the value that follows from measurements in five (listed by Devreese, arXiv:cond-mat/0004497) and was half of it in CuCl (whose measured phonon we took from memory), and holes, edges of d or f bands and compounds of Pb, Bi or Po weren't tested."}, "notes": ["Masses are in electron masses, at the polar phonons' energy from each band edge, and α is the Fröhlich coupling. The model leaves out short-range forces, which can trap a carrier whatever its α.", "Here k is in the reciprocal vectors of the cell that is given.", "The remaining notes are on the crystal's structure and ground state.", "The gap in r²SCAN+rVV10 is typically 20 to 30% too narrow, by our tests."], "caution": "The crystal's structure or ground state is in some doubt; see the notes after the results.", "values": {"electron_frohlich_coupling": null, "electron_polaron_binding_meV": null, "electron_polaron_mass_m_e": null, "hole_frohlich_coupling": 2.03, "hole_polaron_binding_meV": 187, "hole_polaron_mass_m_e": 2.2, "mean_longitudinal_polar_phonon_meV": 89}, "structure": {"cell": {"a": 4.545, "b": 4.298, "c": 4.873, "beta": 106.96}, "sites": [["P", "2a", 0.0522, 0, 0.2215], ["O", "2a", 0.1312, 0.7855, 0.9685], ["F", "2a", 0.3848, 0.1521, 0.323]], "relaxed_in": "r²SCAN+rVV10", "starting_structure": "a calculated one from the Alexandria database"}, "ground_state": {"method": "r²SCAN+rVV10", "program": "dft", "energy_above_hull_meV_per_atom": 127, "magnetic_order": "none"}, "notes_on_the_results": {"notes": ["ε∞ is 2.69 and ε₀ is 4.42, and 1/ε∞ − 1/ε₀, as a mean over directions, is 0.139. The longitudinal polar modes that screen most lie between 40 and 122 meV. One mean stands for them only roughly.", "Electrons, at the zone-boundary point k = (0.5, 0, 0): the conductivity mass is 1.8, and α uses ⟨√m⟩² = 2.4. Summed over the polar modes, α is 2.59, and with a mean phonon of 89 meV the length √(ħ/2mω) is 4.3 Å. The polaron is bound by 239 meV, and its mass is 4.4. With the band's anisotropy, the coupling is taken to add to the polaron's mass as α = 3.95 would in a round band. By direction and band, the masses run from about 0.71 to 8.2 or more, so one mass stands for them only roughly. So heavy a carrier, with so short a length, may really be a small polaron, which this model doesn't describe. None of these numbers for the electrons counts as a value, since in r²SCAN+rVV10 another valley at Γ, or a flat stretch of the band, lies within 0.05 eV of their edge, and the model leaves that out.", "Holes, at Γ: the conductivity mass is 1.1, and α uses ⟨√m⟩² = 1.5. Summed over the polar modes, α is 2.03, and with a mean phonon of 89 meV the length √(ħ/2mω) is 5.3 Å. That is only a few atomic spacings, so the model's values are rough, and the carrier may well trap itself and hop. The polaron is bound by 187 meV, and its mass is 2.2. With the band's anisotropy, the coupling is taken to add to the polaron's mass as α = 3.12 would in a round band. By direction and band, the masses run from about 0.49 to 13 or more, so one mass stands for them only roughly.", "The remaining notes are on the crystal's structure and ground state.", "The crystal's relaxation moved far from the starting structure.", "The crystal's relaxation began in space group P1 with 6 atoms in the primitive cell, and ended within 0.03 Å of the higher symmetry of space group P2_1."]}, "run_times": {"this_property": ["r²SCAN+rVV10 finite-difference Γ-point phonons with their ground state (6 atoms, 96 k-points): 24 s on 16 vCPUs (Intel Xeon).", "r²SCAN DFPT permittivity and Born charges with their ground state (6 atoms, 96 k-points, further k-points of its own for the field's response): 25 s on 4 vCPUs (Intel Xeon).", "r²SCAN+rVV10 single point with band energies, 7 runs (6 atoms, 96 k-points): from 7 s (bands at 6 k-points) to 13 s (bands at 98 k-points) on 4 vCPUs (Intel Xeon), summing to 64 s.", "Together these used 12 vCPU-minutes."]}}